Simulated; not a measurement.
{"formula": "As5Te7At", "space_group": "Cm", "property": "relaxed structure and formation energy", "method": {"name": "r²SCAN+rVV10", "program": "dft", "known_error": "On crystals of molecules or chains in our tests, it missed measured formation enthalpies by 0.07 eV per atom and volumes by 3% on average."}, "notes": ["A learned potential took the relaxation's first steps, and DFT finished it. No distortion of lower symmetry was looked for, except any that an order of spins or orbitals brings, so the crystal may be unstable against one.", "The values with spin–orbit coupling rest on a further run, with no atom moved. All the others leave it out.", "The hull is built from a list of measured and predicted phases of these elements, in the same method. Most of those were relaxed by a learned potential and then loosely by DFT, which in a few left the potential's cell as it was.", "A label such as As1 counts that element's sites, in the structure's order.", "Nearly all the compounds of At from which the hull is built are copies of like elements' compounds, so a missing competing phase is likelier than usual.", "Spin–orbit coupling, left out unless a result names it, is strong in At. In our r²SCAN tests it raised four astatides' formation energies by 0.2 eV per At atom, lowered KAtF₄'s by as much, and narrowed the astatides' gaps by up to 0.9 eV.", "Astatine has no stable isotope, so this crystal is radioactive.", "With spin–orbit coupling a gap in r²SCAN+rVV10 is usually too narrow, so it needn't be nearer the real one than the gap without."], "caution": "Some of these results are doubtful; see the notes after them.", "structure": {"cell": {"a": 14.938, "b": 4.028, "c": 14.069, "beta": 111.23}, "sites": [["As", "2a", 0, 0, 0], ["As", "2a", 0.0444, 0, 0.6753], ["As", "2a", 0.3089, 0, 0.7798], ["As", "2a", 0.3541, 0, 0.4587], ["As", "2a", 0.6838, 0, 0.2388], ["Te", "2a", 0.1619, 0, 0.376], ["Te", "2a", 0.1915, 0, 0.0908], ["Te", "2a", 0.5017, 0, 0.8617], ["Te", "2a", 0.5765, 0, 0.5625], ["Te", "2a", 0.7724, 0, 0.8894], ["Te", "2a", 0.8552, 0, 0.611], ["Te", "2a", 0.8774, 0, 0.3287], ["At", "2a", 0.4581, 0, 0.1415]], "relaxed_in": "r²SCAN+rVV10", "before_relaxation": {"source": "a guess, made by putting other elements into another crystal's structure, with its cell estimated from like compounds, by learned potentials and a fit to DFT's volumes", "space_group": "Cm", "cell": {"a": 15.455, "b": 4.038, "c": 14.663, "beta": 112.42}, "sites": [["As", "2a", 0, 0, 0], ["As", "2a", 0.0442, 0, 0.6618], ["As", "2a", 0.308, 0, 0.7814], ["As", "2a", 0.3561, 0, 0.4481], ["As", "2a", 0.6859, 0, 0.2336], ["Te", "2a", 0.1677, 0, 0.3676], ["Te", "2a", 0.1856, 0, 0.0872], ["Te", "2a", 0.4957, 0, 0.8617], ["Te", "2a", 0.5788, 0, 0.5578], ["Te", "2a", 0.7685, 0, 0.8808], ["Te", "2a", 0.8609, 0, 0.5983], ["Te", "2a", 0.8759, 0, 0.3206], ["At", "2a", 0.4584, 0, 0.1357]]}}, "values": {"formation_energy_eV_per_atom": -0.008, "energy_above_hull_meV_per_atom": 13, "band_gap_eV": 0.47, "gap_is_direct": false, "least_direct_gap_eV": 0.55, "density_g_per_cm3": 6.22, "volume_Å3_per_atom": 30.35, "magnetic_order": "none", "formation_energy_with_spin_orbit_eV_per_atom": -0.001, "band_gap_with_spin_orbit_eV": 0.35, "least_direct_gap_with_spin_orbit_eV": 0.38, "dimensions_of_bonding": 1, "is_polar": true, "nearest_neighbours_Å": {"As–Te": 2.64, "As–At": 3.05}, "neighbours": {"As1": "4 Te (1 at 2.68, 2 at 2.81 and 1 at 3.19 Å) and 2 At at 3.05 Å", "As2 and As3": "3 Te at 2.64 to 2.71 Å", "As4": "6 Te at 2.68 to 3.11 Å", "As5": "5 Te (1 at 2.70, 2 at 2.89 and 2 at 2.93 Å) and 1 At at 3.15 Å", "Te1 and Te6": "3 As at 2.64 to 2.94 Å", "Te2": "3 As (1 at 2.68 and 2 at 2.93 Å)", "Te3 and Te7": "3 As at 2.69 to 2.83 Å", "Te4 and Te5": "3 As (2 at 2.71 and 1 at 3.11 to 3.19 Å, the nearest two 96° apart)", "At": "3 As (2 at 3.05 and 1 at 3.15 Å)"}, "lowest_mixture_of_other_formulas": [{"formula": "As2Te3", "space_group": "C2/m", "share_of_atoms": 0.769, "formation_energy_eV_per_atom": -0.007, "structure_is_from": "the Materials Project"}, {"formula": "AsTeAt", "space_group": "P2_1/m", "share_of_atoms": 0.231, "formation_energy_eV_per_atom": -0.066, "structure_is_by_analogy": true}], "energy_above_that_mixture_meV_per_atom": 13}, "notes_on_the_results": {"notes": ["With a gap as narrow as this crystal's, r²SCAN+rVV10 can put the wrong valley lowest, as it does in Ge.", "Through its 3 As, each Te shares edges with 1 to 3 Te and 0 to 2 At, and corners with 3 to 9 Te (Te–As–Te 87 to 179°) and 0 to 2 At. Through its 3 As, At shares edges with 3 Te, and corners with 7 Te and 2 At (At–As–At 83°).", "The strongest bonds, judged by their lengths, form chains, and the shortest contact between those is As–Te at 3.37 Å.", "The formation energy is relative to grey As, trigonal Te and solid At₂ (a calculated form, as the solid has never been made).", "Another structure of this formula, one built by analogy with a form of As₅Te₇I, in space group Cm too but with its atoms arranged differently, lies 14 meV per atom above the crystal.", "The relaxed crystal is itself among the listed phases, one built by analogy with a form of As₅Te₇I.", "No moments survive from a start with parallel spins.", "The band gap is indirect, from a point near k = (0.25, 0.13, −0.34) to the zone-boundary point k = (1, 0, −0.5). The least direct gap lies at a point near k = (0, 0, 0.16). Here k is in the reciprocal axes of the conventional cell.", "Spin–orbit coupling changes the gap by at most a third, and on average narrows the direct gaps by under a third of the least one, so the bands are taken not to be inverted by it.", "In r²SCAN+rVV10, a gap as narrow as this crystal's is often half the real one, or less."]}, "run_times": {"relaxation_and_ground_state": ["The learned potential PET-MAD, first guess at the structure, which DFT may not use (13 atoms): 15 s on 4 vCPUs (AMD EPYC).", "r²SCAN+rVV10 single point (13 atoms, 36 k-points, spin-polarised): 27 s on 16 vCPUs (AMD EPYC).", "r²SCAN+rVV10 single point (13 atoms, 36 k-points): 29 s on 4 vCPUs (AMD EPYC).", "r²SCAN+rVV10 relaxation, 2 runs (13 atoms): 1.7 min (135 k-points, 6 steps) and 3.5 min (48 k-points, 21 steps) on 16 vCPUs (AMD EPYC).", "r²SCAN+rVV10 single point with band energies, 4 runs (13 atoms, 80 k-points): from 17 s (bands at 10 k-points) to 75 s (bands at 95 k-points) on 16 vCPUs, summing to 2.9 min.", "r²SCAN+rVV10+SOC single point with band energies, 2 runs (13 atoms, 36 k-points): 90 s (bands at 14 k-points) and 13 min (with a search for the band edges over many further k-points) on 16 vCPUs (AMD EPYC).", "Together these used 6.3 vCPU-hours."]}}